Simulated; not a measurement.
{"formula": "Mg7ZnIn12", "space_group": "P-1", "property": "orbital make-up of the electronic states", "method": {"name": "r²SCAN, with Löwdin's projections of the states", "program": "our DFT code", "known_error": "In our tests on 61 crystals, our DFT code and VASP agreed within 0.05 eV on a centre and 1 point on a share nine times in ten, but another choice of orbitals often changes a share by 10 to 60% of itself, and typically moves a centre by 0.1 eV, or by 0.3 for an early metal's d and 0.7 for a metal's p."}, "notes": ["Our DFT code projects the states on free atoms' orbitals, made orthogonal by Löwdin's method, and our own script averages over energy, so counts and shares are approximate.", "A shell's centre is the mean energy of the middle 80% of its filled states, over all its element's atoms, and its marks are the means around their 10% and 90% points. Its count includes its share of the bonds, so a formally empty shell has one too.", "In our tests against measurement (in arXiv:1505.05245 and arXiv:2007.11150), r²SCAN put the d states of Zn and Cd 1.6 to 3.2 eV too high.", "Energies are from the Fermi level, and states are counted down to −17 eV. A shell may have gaps between its marks, so its centre is a mean and needn't be a level. Weight in a distant band can pull a mark far out, and the centre too.", "Densities of states are of both spins, and are converged to about 5%, except beside narrow peaks and in dips. Those at the Fermi level are averaged over about 0.1 eV, so beside a steep edge they take in its tail.", "The rest of the states lies in shells that aren't named, such as most elements' outer s, or in no orbital, as between the atoms. Most metals' empty p shells aren't projected on, so their neighbours' counts and shares take in part of that weight.", "These states are calculated without spin–orbit coupling, which would split In 5p.", "The remaining notes are on the crystal's structure and ground state.", "The crystal's structure is within 0.1 Å of space group R-3."], "values": {"filled_shells": {"Zn 3d": {"electrons_per_atom": 10.0, "centre_eV": -7.68, "lower_mark_eV": -7.7, "upper_mark_eV": -7.6}, "In 5s": {"electrons_per_atom": 1.4, "centre_eV": -5.2, "lower_mark_eV": -8.1, "upper_mark_eV": -1.4}, "In 5p": {"electrons_per_atom": 2.3, "centre_eV": -2.9, "lower_mark_eV": -6.9, "upper_mark_eV": -0.5}}, "states_at_the_fermi_level_per_eV_per_atom": 0.41, "mean_states_per_eV_per_atom_in_ranges_from_the_fermi_level": {"−1.5 to 0 eV": 0.41, "−0.3 to 0 eV": 0.39, "0 to 0.3 eV": 0.41, "0 to 1.5 eV": 0.39}, "shares_at_the_fermi_level_percent": {"In 5p": 64, "In 5s": 16, "the rest": 19}, "states_at_the_fermi_level_per_eV_per_atom_of_its_element": {"Zn 3d": 0.005, "In 5s": 0.11, "In 5p": 0.44}}, "structure": {"cell": {"a": 5.938, "b": 9.953, "c": 9.966, "alpha": 116.04, "beta": 101.22, "gamma": 101.92}, "sites": [["Mg", "1a", 0, 0, 0], ["Mg", "2i", 0.1614, 0.7754, 0.7116], ["Mg", "2i", 0.3852, 0.9355, 0.2238], ["Mg", "2i", 0.4493, 0.2886, 0.0637], ["Zn", "1d", 0.5, 0, 0], ["In", "2i", 0.018, 0.6393, 0.9241], ["In", "2i", 0.0934, 0.0757, 0.7149], ["In", "2i", 0.1744, 0.4452, 0.624], ["In", "2i", 0.273, 0.8224, 0.4461], ["In", "2i", 0.378, 0.2845, 0.3603], ["In", "2i", 0.4511, 0.6247, 0.1802]], "relaxed_in": "r²SCAN", "starting_structure": "a calculated one from the Alexandria database"}, "ground_state": {"method": "r²SCAN", "program": "our DFT code", "energy_above_hull_meV_per_atom": 60, "magnetic_order": "none"}, "notes_on_the_results": {"notes": ["Within 1.5 eV of the Fermi level the density of states, per eV and atom and averaged over about 0.1 eV, is highest (0.43) at −1.35 eV. Within 1.5 eV of the Fermi level it is lowest (0.36) at +1.05 eV."]}, "run_times": {"this_property": ["Our DFT code, r²SCAN single point with density of states (20 atoms, 175 k-points, 768-point k-mesh for the density of states): 4.1 min on 16 vCPUs (Intel Xeon)."]}}